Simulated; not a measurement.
{"formula": "HgCr2S4", "space_group": "Fd-3m", "property": "relaxed structure and ground state", "method": {"name": "r²SCAN", "program": "dft", "spin_orbit_shift_from": {"band gap": "r²SCAN+SOC", "formation energy": "r²SCAN+SOC"}, "in_general": "The crystal is relaxed with density functional theory in a plane-wave PAW code, using r²SCAN, a meta-GGA functional, with spin. DFT starts from a learned potential's guess (PET-MAD or PET-OMat) where that lies near the starting structure, and from the starting structure too where the guess goes far. A few collinear magnetic orders are tried wherever a moment survives, and the relaxation keeps the starting symmetry unless such an order lowers it. All this is at 0 K, for perfectly ordered crystals, without zero-point energy, spin–orbit coupling, a Hubbard U or long-range dispersion forces."}, "values": {"volume_Å3_per_atom": 19.49, "density_g_per_cm3": 5.27, "formation_energy_eV_per_atom": -0.853, "cohesive_energy_eV_per_atom": 3.6, "band_gap_eV": 0.42, "least_direct_gap_eV": 0.5, "formation_energy_with_spin_orbit_eV_per_atom": -0.86, "band_gap_with_spin_orbit_eV": 0.39, "magnetic_order": "ferromagnetic", "net_spin_moment_μB_per_formula_unit": 6.0, "largest_atomic_spin_moment_μB": 2.8}, "structure": {"origin_choice": 2, "cell": {"a": 10.295}, "sites": [["Hg", "8a", 0.125, 0.125, 0.125], ["Cr", "16d", 0.5, 0.5, 0.5], ["S", "32e", 0.2658, 0.2658, 0.2658]], "relaxed_in": "r²SCAN", "starting_structure": "a calculated one from the Materials Project", "before_relaxation": {"space_group": "Fd-3m", "origin_choice": 2, "cell": {"a": 10.3}, "sites": [["Hg", "8a", 0.125, 0.125, 0.125], ["Cr", "16d", 0.5, 0.5, 0.5], ["S", "32e", 0.2659, 0.2659, 0.2659]]}}, "notes_on_the_results": {"notes": ["Relaxed HgCr₂S₄: space group Fd-3m, 14 atoms in the primitive cell, 19.49 Å³ per atom, 5.27 g/cm³", "Neighbours: Hg has 4 S at 2.51 Å [HgS₄ tetrahedron]. Cr has 6 S at 2.42 Å [CrS₆ octahedron, angles 82 to 98°]. S has 3 Cr at 2.42 Å and 1 Hg at 2.51 Å. The shortest Cr–Cr distance is 3.64 Å.", "Formation energy: −0.853 eV per atom, from solid Hg (space group R-3m), antiferromagnetic bcc Cr (space group Im-3m) and orthorhombic S₈ (space group Fddd).", "Magnetism: ferromagnetic, with a net moment of 6.00 μB per formula unit (μ₀M = 0.513 T). The moments within atomic spheres, whose radii are about 0.4 of each atom's shortest bond and so grow with it, are Cr 2.80, S −0.07 μB.", "This is the lowest state found from six collinear starts. On the structure relaxed from parallel spins, rougher runs with fewer k-points give the states these energies in meV per Cr, by the share of Cr–Cr pairs that are opposed: parallel, 0; 1/4 at 3.64 Å and half at 6.30 Å, +12.4; 1/3 at 3.64 Å and 2/3 at 6.30 Å, +15.9; 2/3 at 3.64 Å and 1/3 at 6.30 Å, +43. With each relaxed and with the full k-points, the best other state lies 12.2 meV per Cr higher. The gap depends on that small lead: on the k-points of the final runs in r²SCAN, the opposed order at +12.2 meV per Cr has a gap about 0.8 eV wider than this one's. The list leaves out further states, from +50 up.", "Band gap (r²SCAN): 0.42 eV, from the top of the valence bands at a point near k = (0.22, 0.22, 0) in the majority spin to the bottom of the conduction bands at Γ in the other. At their nearest, the two edges' k-points lie 0.19 Å⁻¹ apart. The least direct gap within one spin is 0.50 eV, at Γ. Here k is in the reciprocal axes of the conventional cell.", "Band gap in r²SCAN, with spin–orbit coupling: 0.39 eV, against 0.42 eV without it. That change is small, as is the mean one in the direct gaps, so these bands are taken not to be inverted by it.", "Spin moments in μB with the coupling (and without it, on the same k-mesh), started from the ground state's own along c: Cr 2.80 (2.80), net 6.00 (6.00) per formula unit. Orbital moments aren't counted.", "In r²SCAN the coupling lowers the formation energy by 0.007 eV per atom, to −0.860."]}, "run_times": {"this_calculation": ["r²SCAN single point, 11 runs: from 4 s (14 atoms, 4×4×4 k-mesh, light settings) to 88 s (28 atoms, 108 k-points, spin-polarised) on 4 vCPUs, summing to 4.6 min.", "r²SCAN relaxation, 2 runs (spin-polarised): 15 s (14 atoms, 4×4×4 k-mesh, 5 steps) and 29 s (28 atoms, 25 k-points, 4 steps) on 4 vCPUs.", "r²SCAN single point with band energies, 2 runs (14 atoms, 6×6×6 k-mesh, spin-polarised): 23 s (bands at 33 k-points) and 27 s (bands at 11 k-points) on 4 vCPUs (Intel Xeon).", "r²SCAN+SOC single point with band energies, 2 runs (14 atoms, 4×4×4 k-mesh): 3.1 min (bands at 11 k-points) and 8.0 min (with a search for the band edges over many further k-points) on 4 vCPUs (Intel Xeon 6975P-C).", "Together these used 69 vCPU-minutes."]}}